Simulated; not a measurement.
{"formula": "Ge5Te4Se", "space_group": "C2/m", "property": "spin–orbit splittings at the band edges", "method": {"name": "r²SCAN with spin–orbit coupling", "program": "dft", "known_error": "In our tests on 11 semiconductors with no atom heavier than tellurium, r²SCAN's split-off energies were typically 5% under the measured ones (in Carrier and Wei, arXiv:cond-mat/0403409), while its gaps are usually too narrow, and its spin splittings have had only one test against measurement (Sakano et al., arXiv:1205.3005)."}, "notes": ["The bands, and so the gap, were made self-consistent with spin–orbit coupling, with no atom moved.", "The remaining notes are on the crystal's structure and ground state.", "With spin–orbit coupling a gap in r²SCAN+rVV10 is usually too narrow, so it needn't be nearer the real one than the gap without."], "caution": "The crystal's structure or ground state is in some doubt; see the notes after the results.", "values": {"r²SCAN_gap_without_the_coupling_eV": 0.13, "r²SCAN_gap_with_the_coupling_eV": 0.0}, "structure": {"cell": {"a": 13.752, "b": 4.152, "c": 10.154, "beta": 119.47}, "sites": [["Ge", "2a", 0, 0, 0], ["Ge", "4i", 0.1961, 0, 0.7915], ["Ge", "4i", 0.4053, 0, 0.5943], ["Te", "4i", 0.1962, 0, 0.3038], ["Te", "4i", 0.3963, 0, 0.0964], ["Se", "2c", 0, 0, 0.5]], "relaxed_in": "r²SCAN+rVV10", "starting_structure": "a calculated one from the Alexandria database"}, "ground_state": {"method": "r²SCAN+rVV10", "program": "dft", "energy_above_hull_meV_per_atom": 61, "magnetic_order": "none"}, "notes_on_the_results": {"notes": ["With the coupling any gap is under 0.05 eV in this functional, so there are no band edges to tell of.", "HSE06 with the coupling keeps a gap, of 0.27 eV.", "The remaining notes are on the crystal's structure and ground state.", "In r²SCAN+rVV10, a gap as narrow as this crystal's is often half the real one, or less."]}, "run_times": {"this_property": ["r²SCAN single point, 2 runs (10 atoms): 10 s (48 k-points) and 17 s (144 k-points) on 4 vCPUs (AMD EPYC).", "r²SCAN single point with band energies (10 atoms, 108 k-points, bands at 157 k-points): 16 s on 16 vCPUs (AMD EPYC).", "r²SCAN single point with band energies, 2 runs (10 atoms, 108 k-points): 16 s (bands at 15 k-points) and 22 s (bands at 47 k-points) on 4 vCPUs (AMD EPYC).", "r²SCAN+SOC single point with band energies (10 atoms, 81 k-points, with a search for the band edges over many further k-points): 19 s on 16 vCPUs (AMD EPYC).", "Together these used 14 vCPU-minutes."]}}